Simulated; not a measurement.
{"series": "A free film of α (corundum, R-3c) Al2O3 with (11-20) faces, at its crystal's own lattice, bare", "what_changes": "the thickness", "about": "These values are gathered from the members' own records, and the series may have further members that aren't given here. A pair of members is compared in the methods that have both. The methods disagree on it if two put it in opposite orders, each by more than any stated margin, and it's otherwise too close to tell if one is within that margin. Signs are counted likewise. A percentage is null where the mean size is within the margin. Agreement between methods doesn't show that they're right.", "quantities": [{"quantity": "the mean surface energy of its two faces, in J/m²", "methods_and_checks": ["Single points, in VASP unless another code is named, on r²SCAN+rVV10 structures that the learned potential PET-MAD searched, at 0 K with static nuclei. One-shot HSE06 is HSE06's energy and levels on r²SCAN+rVV10's orbitals, without self-consistency. r²SCAN+rVV10's bare surface energies, as means over Wulff shapes, against 17 measured on oxides, nearly all by calorimetry on powders: 28% off on average (our mark is 25%), and 7 are too large in size; the changes between them are 79% off (mark 50%), and 37 of 49 go the right way. This missed our marks. The measurements disagree too: monoclinic ZrO2 has 3.45 J/m² by its heat of solution (Radha et al., 2009), and 1.93 by that of adsorbing water (Drazin and Castro, 2015). r²SCAN+rVV10's shifts of the outer atoms, against 18 from diffraction on TiO2, Al2O3, MgO and ZnO: 64% off on average (our mark is 40%), and 12 are too large in size; 16 of 18 have the right sign. This missed our marks. A search with twice the effort, from another seed, found a lower form, by over 0.02 J/m², in 0 of 40 bare films that keep their phase. The largest gain was 0.00 J/m², or 0% of their mean surface energy. The records give the forms so found, but a film with no such start may have missed as much."], "members": [{"member": "2 layers", "note": "A film that we count as having left this phase is 0.49 J/m² lower in r²SCAN+rVV10. Any faces with which it leaves its phase are passed over, so its faces needn't be those that it has at other thicknesses.", "r²SCAN+rVV10": 2.405, "r²SCAN": 2.185, "PBEsol": 2.054, "LDA": 2.293, "one-shot HSE06": 2.021, "HSE06": 2.016}, {"member": "3 layers", "note": "A film that we count as having left this phase is 0.13 J/m² lower in r²SCAN+rVV10. Any faces with which it leaves its phase are passed over, so its faces needn't be those that it has at other thicknesses.", "r²SCAN+rVV10": 2.491, "r²SCAN": 2.257, "PBEsol": 2.125, "LDA": 2.371, "one-shot HSE06": 2.093, "HSE06": 2.088}, {"member": "4 layers", "r²SCAN+rVV10": 2.526, "r²SCAN": 2.286, "PBEsol": 2.152, "LDA": 2.4, "one-shot HSE06": 2.123}, {"member": "5 layers", "r²SCAN+rVV10": 2.532, "r²SCAN": 2.29, "PBEsol": 2.155, "LDA": 2.404, "one-shot HSE06": 2.126}, {"member": "6 layers", "r²SCAN+rVV10": 2.533, "r²SCAN": 2.29, "PBEsol": 2.156, "LDA": 2.404, "one-shot HSE06": 2.127, "PBEsol in Quantum ESPRESSO": 2.217}, {"member": "8 layers", "r²SCAN+rVV10": 2.533, "r²SCAN": 2.289, "PBEsol": 2.155, "LDA": 2.403, "one-shot HSE06": 2.125}, {"member": "10 layers", "r²SCAN+rVV10": 2.533, "r²SCAN": 2.289, "PBEsol": 2.158, "LDA": 2.4, "one-shot HSE06": 2.125}], "agreement": {"margin": 0.02, "all methods": {"on_each_member's_sign": {"agree": 7, "disagree": 0}, "on_each_pair's_order": {"agree": 11, "disagree": 0, "too_close_to_tell": 10}}, "r²SCAN against r²SCAN+rVV10": {"on_each_member's_sign": {"agree": 7, "disagree": 0}, "on_each_pair's_order": {"agree": 11, "disagree": 0, "too_close_to_tell": 10}, "mean_difference": -0.238, "mean_absolute_difference_as_percent_of_the_mean_size": 9.5, "mean_absolute_difference_in_changes_between_members_as_percent_of_their_mean_size": 20.0}, "PBEsol against r²SCAN+rVV10": {"on_each_member's_sign": {"agree": 7, "disagree": 0}, "on_each_pair's_order": {"agree": 11, "disagree": 0, "too_close_to_tell": 10}, "mean_difference": -0.371, "mean_absolute_difference_as_percent_of_the_mean_size": 14.8, "mean_absolute_difference_in_changes_between_members_as_percent_of_their_mean_size": 22.3}, "LDA against r²SCAN+rVV10": {"on_each_member's_sign": {"agree": 7, "disagree": 0}, "on_each_pair's_order": {"agree": 11, "disagree": 0, "too_close_to_tell": 10}, "mean_difference": -0.125, "mean_absolute_difference_as_percent_of_the_mean_size": 5.0, "mean_absolute_difference_in_changes_between_members_as_percent_of_their_mean_size": 18.1}, "one-shot HSE06 against r²SCAN+rVV10": {"on_each_member's_sign": {"agree": 7, "disagree": 0}, "on_each_pair's_order": {"agree": 11, "disagree": 0, "too_close_to_tell": 10}, "mean_difference": -0.402, "mean_absolute_difference_as_percent_of_the_mean_size": 16.0, "mean_absolute_difference_in_changes_between_members_as_percent_of_their_mean_size": 20.0}, "HSE06 against r²SCAN+rVV10": {"on_each_member's_sign": {"agree": 2, "disagree": 0}, "on_each_pair's_order": {"agree": 1, "disagree": 0}, "mean_difference": -0.396, "mean_absolute_difference_as_percent_of_the_mean_size": 16.2, "mean_absolute_difference_in_changes_between_members_as_percent_of_their_mean_size": 16.3}}}, {"quantity": "the film's energy over the compound's usual crystal, in meV per cation", "methods_and_checks": ["Single points, in VASP unless another code is named, on r²SCAN+rVV10 structures that the learned potential PET-MAD searched, at 0 K with static nuclei. One-shot HSE06 is HSE06's energy and levels on r²SCAN+rVV10's orbitals, without self-consistency. r²SCAN+rVV10's bare surface energies, as means over Wulff shapes, against 17 measured on oxides, nearly all by calorimetry on powders: 28% off on average (our mark is 25%), and 7 are too large in size; the changes between them are 79% off (mark 50%), and 37 of 49 go the right way. This missed our marks. The measurements disagree too: monoclinic ZrO2 has 3.45 J/m² by its heat of solution (Radha et al., 2009), and 1.93 by that of adsorbing water (Drazin and Castro, 2015). r²SCAN+rVV10's shifts of the outer atoms, against 18 from diffraction on TiO2, Al2O3, MgO and ZnO: 64% off on average (our mark is 40%), and 12 are too large in size; 16 of 18 have the right sign. This missed our marks. A search with twice the effort, from another seed, found a lower form, by over 0.02 J/m², in 0 of 40 bare films that keep their phase. The largest gain was 0.00 J/m², or 0% of their mean surface energy. The records give the forms so found, but a film with no such start may have missed as much."], "members": [{"member": "2 layers", "note": "A film that we count as having left this phase is 0.49 J/m² lower in r²SCAN+rVV10. Any faces with which it leaves its phase are passed over, so its faces needn't be those that it has at other thicknesses.", "r²SCAN+rVV10": 1333.9, "r²SCAN": 1211.7, "PBEsol": 1139.2, "LDA": 1272.1, "one-shot HSE06": 1120.9, "HSE06": 1118.0}, {"member": "3 layers", "note": "A film that we count as having left this phase is 0.13 J/m² lower in r²SCAN+rVV10. Any faces with which it leaves its phase are passed over, so its faces needn't be those that it has at other thicknesses.", "r²SCAN+rVV10": 921.3, "r²SCAN": 834.6, "PBEsol": 785.8, "LDA": 876.9, "one-shot HSE06": 774.0, "HSE06": 772.0}, {"member": "4 layers", "r²SCAN+rVV10": 700.5, "r²SCAN": 634.0, "PBEsol": 596.9, "LDA": 665.6, "one-shot HSE06": 588.7}, {"member": "5 layers", "r²SCAN+rVV10": 561.8, "r²SCAN": 508.1, "PBEsol": 478.2, "LDA": 533.4, "one-shot HSE06": 471.7}, {"member": "6 layers", "r²SCAN+rVV10": 468.3, "r²SCAN": 423.4, "PBEsol": 398.6, "LDA": 444.5, "one-shot HSE06": 393.2}, {"member": "8 layers", "r²SCAN+rVV10": 351.3, "r²SCAN": 317.4, "PBEsol": 298.9, "LDA": 333.2, "one-shot HSE06": 294.7}, {"member": "10 layers", "r²SCAN+rVV10": 281.0, "r²SCAN": 254.0, "PBEsol": 239.4, "LDA": 266.3, "one-shot HSE06": 235.7}], "agreement": {"margin": 3.0, "all methods": {"on_each_member's_sign": {"agree": 7, "disagree": 0}, "on_each_pair's_order": {"agree": 21, "disagree": 0}}, "r²SCAN against r²SCAN+rVV10": {"on_each_member's_sign": {"agree": 7, "disagree": 0}, "on_each_pair's_order": {"agree": 21, "disagree": 0}, "mean_difference": -62.1, "mean_absolute_difference_as_percent_of_the_mean_size": 9.4, "mean_absolute_difference_in_changes_between_members_as_percent_of_their_mean_size": 9.1}, "PBEsol against r²SCAN+rVV10": {"on_each_member's_sign": {"agree": 7, "disagree": 0}, "on_each_pair's_order": {"agree": 21, "disagree": 0}, "mean_difference": -97.3, "mean_absolute_difference_as_percent_of_the_mean_size": 14.7, "mean_absolute_difference_in_changes_between_members_as_percent_of_their_mean_size": 14.6}, "LDA against r²SCAN+rVV10": {"on_each_member's_sign": {"agree": 7, "disagree": 0}, "on_each_pair's_order": {"agree": 21, "disagree": 0}, "mean_difference": -32.3, "mean_absolute_difference_as_percent_of_the_mean_size": 4.9, "mean_absolute_difference_in_changes_between_members_as_percent_of_their_mean_size": 4.5}, "one-shot HSE06 against r²SCAN+rVV10": {"on_each_member's_sign": {"agree": 7, "disagree": 0}, "on_each_pair's_order": {"agree": 21, "disagree": 0}, "mean_difference": -106.0, "mean_absolute_difference_as_percent_of_the_mean_size": 16.0, "mean_absolute_difference_in_changes_between_members_as_percent_of_their_mean_size": 15.9}, "HSE06 against r²SCAN+rVV10": {"on_each_member's_sign": {"agree": 2, "disagree": 0}, "on_each_pair's_order": {"agree": 1, "disagree": 0}, "mean_difference": -183.0, "mean_absolute_difference_as_percent_of_the_mean_size": 16.2, "mean_absolute_difference_in_changes_between_members_as_percent_of_their_mean_size": 16.1}}}, {"quantity": "the film's gap, in eV", "methods_and_checks": ["Single points, in VASP unless another code is named, on r²SCAN+rVV10 structures that the learned potential PET-MAD searched, at 0 K with static nuclei. One-shot HSE06 is HSE06's energy and levels on r²SCAN+rVV10's orbitals, without self-consistency. The crystals' ionisation energies in HSE06, one-shot or self-consistent, against 9 from photoemission on oxides and GaN: 7% off on average (our mark is 10%), and 3 are too large in size; the changes between them are 71% off (mark 50%), and 24 of 27 go the right way. This missed our marks. A search with twice the effort, from another seed, found a lower form, by over 0.02 J/m², in 0 of 40 bare films that keep their phase. The largest gain was 0.00 J/m², or 0% of their mean surface energy. The records give the forms so found, but a film with no such start may have missed as much. One-shot gaps are wider than self-consistent ones by 10% in TiO2, 32% in CeO2, and within 5% of them in our other compounds that had both."], "members": [{"member": "2 layers", "note": "A film that we count as having left this phase is 0.49 J/m² lower in r²SCAN+rVV10. Any faces with which it leaves its phase are passed over, so its faces needn't be those that it has at other thicknesses.", "r²SCAN+rVV10": 3.63, "one-shot HSE06": 4.65, "HSE06": 4.66}, {"member": "3 layers", "note": "A film that we count as having left this phase is 0.13 J/m² lower in r²SCAN+rVV10. Any faces with which it leaves its phase are passed over, so its faces needn't be those that it has at other thicknesses.", "r²SCAN+rVV10": 3.91, "one-shot HSE06": 4.94, "HSE06": 4.96}, {"member": "4 layers", "r²SCAN+rVV10": 3.96, "one-shot HSE06": 4.98}, {"member": "5 layers", "r²SCAN+rVV10": 4.01, "one-shot HSE06": 5.04}, {"member": "6 layers", "r²SCAN+rVV10": 4.04, "one-shot HSE06": 5.07}, {"member": "8 layers", "r²SCAN+rVV10": 4.05, "one-shot HSE06": 5.09}, {"member": "10 layers", "r²SCAN+rVV10": 4.06, "one-shot HSE06": 5.09}], "agreement": {"margin": 0.05, "all methods": {"on_each_member's_sign": {"agree": 7, "disagree": 0}, "on_each_pair's_order": {"agree": 13, "disagree": 0, "too_close_to_tell": 8}}, "one-shot HSE06 against r²SCAN+rVV10": {"on_each_member's_sign": {"agree": 7, "disagree": 0}, "on_each_pair's_order": {"agree": 13, "disagree": 0, "too_close_to_tell": 8}, "mean_difference": 1.03, "mean_absolute_difference_as_percent_of_the_mean_size": 26.0, "mean_absolute_difference_in_changes_between_members_as_percent_of_their_mean_size": 4.8}, "HSE06 against r²SCAN+rVV10": {"on_each_member's_sign": {"agree": 2, "disagree": 0}, "on_each_pair's_order": {"agree": 1, "disagree": 0}, "mean_difference": 1.04, "mean_absolute_difference_as_percent_of_the_mean_size": 27.6, "mean_absolute_difference_in_changes_between_members_as_percent_of_their_mean_size": 7.1}}}, {"quantity": "the crystal's ionisation energy through the film's faces, as their mean, in eV", "methods_and_checks": ["Single points, in VASP unless another code is named, on r²SCAN+rVV10 structures that the learned potential PET-MAD searched, at 0 K with static nuclei. One-shot HSE06 is HSE06's energy and levels on r²SCAN+rVV10's orbitals, without self-consistency. The crystals' ionisation energies in HSE06, one-shot or self-consistent, against 9 from photoemission on oxides and GaN: 7% off on average (our mark is 10%), and 3 are too large in size; the changes between them are 71% off (mark 50%), and 24 of 27 go the right way. This missed our marks. A search with twice the effort, from another seed, found a lower form, by over 0.02 J/m², in 0 of 40 bare films that keep their phase. The largest gain was 0.00 J/m², or 0% of their mean surface energy. The records give the forms so found, but a film with no such start may have missed as much. One-shot gaps are wider than self-consistent ones by 10% in TiO2, 32% in CeO2, and within 5% of them in our other compounds that had both."], "members": [{"member": "2 layers", "note": "A film that we count as having left this phase is 0.49 J/m² lower in r²SCAN+rVV10. Any faces with which it leaves its phase are passed over, so its faces needn't be those that it has at other thicknesses.", "r²SCAN+rVV10": 8.42, "one-shot HSE06": 9.24, "HSE06": 9.17}, {"member": "3 layers", "note": "A film that we count as having left this phase is 0.13 J/m² lower in r²SCAN+rVV10. Any faces with which it leaves its phase are passed over, so its faces needn't be those that it has at other thicknesses.", "r²SCAN+rVV10": 8.93, "one-shot HSE06": 9.74, "HSE06": 9.64}, {"member": "4 layers", "r²SCAN+rVV10": 8.89, "one-shot HSE06": 9.7}, {"member": "5 layers", "r²SCAN+rVV10": 8.84, "one-shot HSE06": 9.65}, {"member": "6 layers", "r²SCAN+rVV10": 8.83, "one-shot HSE06": 9.64}, {"member": "8 layers", "r²SCAN+rVV10": 8.82, "one-shot HSE06": 9.63}, {"member": "10 layers", "r²SCAN+rVV10": 8.8, "one-shot HSE06": 9.61}], "agreement": {"margin": 0.05, "all methods": {"on_each_member's_sign": {"agree": 7, "disagree": 0}, "on_each_pair's_order": {"agree": 13, "disagree": 0, "too_close_to_tell": 8}}, "one-shot HSE06 against r²SCAN+rVV10": {"on_each_member's_sign": {"agree": 7, "disagree": 0}, "on_each_pair's_order": {"agree": 13, "disagree": 0, "too_close_to_tell": 8}, "mean_difference": 0.811, "mean_absolute_difference_as_percent_of_the_mean_size": 9.2, "mean_absolute_difference_in_changes_between_members_as_percent_of_their_mean_size": 1.7}, "HSE06 against r²SCAN+rVV10": {"on_each_member's_sign": {"agree": 2, "disagree": 0}, "on_each_pair's_order": {"agree": 1, "disagree": 0}, "mean_difference": 0.73, "mean_absolute_difference_as_percent_of_the_mean_size": 8.4, "mean_absolute_difference_in_changes_between_members_as_percent_of_their_mean_size": 7.8}}}, {"quantity": "the mean surface stress, in N/m", "methods_and_checks": ["Single points, in VASP unless another code is named, on r²SCAN+rVV10 structures that the learned potential PET-MAD searched, at 0 K with static nuclei. One-shot HSE06 is HSE06's energy and levels on r²SCAN+rVV10's orbitals, without self-consistency. It hasn't been checked against measurements. A search with twice the effort, from another seed, found a lower form, by over 0.02 J/m², in 0 of 40 bare films that keep their phase. The largest gain was 0.00 J/m², or 0% of their mean surface energy. The records give the forms so found, but a film with no such start may have missed as much."], "members": [{"member": "2 layers", "note": "A film that we count as having left this phase is 0.49 J/m² lower in r²SCAN+rVV10. Any faces with which it leaves its phase are passed over, so its faces needn't be those that it has at other thicknesses.", "r²SCAN+rVV10": 1.54}, {"member": "3 layers", "note": "A film that we count as having left this phase is 0.13 J/m² lower in r²SCAN+rVV10. Any faces with which it leaves its phase are passed over, so its faces needn't be those that it has at other thicknesses.", "r²SCAN+rVV10": 1.78}, {"member": "4 layers", "r²SCAN+rVV10": 1.89}, {"member": "5 layers", "r²SCAN+rVV10": 1.95}, {"member": "6 layers", "r²SCAN+rVV10": 1.94}, {"member": "8 layers", "r²SCAN+rVV10": 1.93}, {"member": "10 layers", "r²SCAN+rVV10": 1.81}]}]}